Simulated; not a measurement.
{"material": "amorphous Y₀.₇Hf₀.₃O₁.₆₅ on InGaAs₂", "family": "amorphous insulators on silicon, germanium and other cubic channels", "design": {"channel": "InGaAs2", "host": "Y", "guest": "Hf", "share": 0.3, "nitrogen": 0}, "what": "band alignment of amorphous Y₀.₇Hf₀.₃O₁.₆₅ and InGaAs₂(001), as the mean of 10 stacks", "method": "A stack is periodic, with two abrupt interfaces on InGaAs₂(001), and has no native oxide, interlayer, hydrogen or fixed charge. Both of the channel's faces end in Ga and In. The insulator has just enough extra anions to take the electrons of the faces' cut bonds. The channel is an unstrained, ordered cell of eight atoms, and not a random alloy. The insulator was melted and quenched between the faces by the learned potential PET-MAD, with every mass set to 25 u, under restraints that keep the channel whole, its back bonds free of anions, the anions apart and the film unpolarised. Then r²SCAN relaxed it for up to about eight steps at one k-point, with the channel's inner planes held, and lined up the two sides by the potentials at their atoms. The insulator's edges are medians over 6 cells of the glass alone, which PET-MAD quenched and r²SCAN relaxed. They are from PBE0 with 1/ε∞ of exact exchange, in one snapshot of PET-MAD's zero-point and 300 K vibrations. The channel's edges are HSE06's at r²SCAN's lattice, with the valence edge raised as spin–orbit coupling raises r²SCAN's. The code is our DFT code, but for the channel's lattice and spin–orbit shift and the glass's ε∞, which are VASP's. The optical permittivity is from r²SCAN in VASP.", "check_against_measurements": {"summary": "This method failed its check, against internal photoemission from one group on 12 channels and photoemission from seven groups on silicon. Between channels, a change in the insulator's conduction edge over the channel's valence edge was 0.68 eV off (root mean square), where 0.5 was allowed and predicting no change gives 0.70. A change of insulator was 0.69 eV off for electrons, against 0.64, and 0.87 for holes, against 0.92. Without silica, both were about twice as far off as predicting no change. Against internal photoemission, the conduction edges of insulators other than silica lay 0.5 eV too low on silicon, on average, and 0.5 eV too high on germanium. Barriers for holes were 0.7 eV too high on average, and Al₂O₃'s and HfO₂'s on silicon 0.9 to 2.3 eV too high. Nine of the alloy channels weren't compared, SiGe among them. The channel's gap, which the barrier for electrons subtracts, is unchecked, as are the density, the permittivity and the bonds.", "properties": {}}, "caveats": ["The potential feels no long-range field, and it sets where the ions near the interface end up, and so the interface's dipole. Melting eight pairs again in r²SCAN moved their mean barriers by up to 0.7 eV, and the standard errors leave that out.", "A stack has a gap if r²SCAN gives it over 0.3 eV at its one k-point. The others are averaged in, and the mean is unsound if they are the majority.", "By our own rule, a cell is partly crystallised if its cations' strongest Bragg peak is over half a perfect crystal's. Glassy ones have 0.15 to 0.4 of it, and some lie between.", "The hybrid's gaps of these glasses can miss those of real films by about 2 eV either way. Silica's is 9.9 eV against a measured 8.9 (Afanas'ev and Stesmans, 2000)."], "percent_of_stacks_with_a_gap": 100.0, "channel_gap_ev": 0.52, "values": {"electron_barrier_ev": 2.789, "hole_barrier_ev": 2.582, "insulator_gap_ev": 5.892, "density_g_cm3": 6.25, "optical_permittivity": 3.894}, "standard_errors_of_sampling": {"electron_barrier_ev": 0.138, "hole_barrier_ev": 0.083, "insulator_gap_ev": 0.127, "density_g_cm3": 0.062, "optical_permittivity": 0.026}, "standard_deviation_between_stacks_ev": 0.184, "with_the_glass_edges_from": {"r2scan": {"electron_barrier_ev": 2.269, "hole_barrier_ev": 1.559}, "hse06": {"electron_barrier_ev": 2.55, "hole_barrier_ev": 2.268}, "dielectric_dependent_pbe0_at_rest": {"electron_barrier_ev": 2.916, "hole_barrier_ev": 2.705}}, "partly_crystallised_but_counted_with_the_rest": {"stacks": "0 of 10", "cells_of_the_glass": "0 of 6"}, "definitions": "The barrier for holes is the channel's valence edge less the insulator's, and that for electrons is the insulator's conduction edge less the channel's. By our own rule, the glass's valence edge passes over one filled level for every 20 anions, which in oxides usually puts it 0.2 to 0.7 eV under the highest, and with nitrogen can put it further. Its conduction edge passes over up to as many empty levels that are spread over fewer than ten atoms.", "run_times": ["r²SCAN and HSE06 on the channel's crystal in our DFT code (8 atoms): 279 s on 16 vCPUs (AMD EPYC).", "melt, quench and vibrations of the glass with PET-MAD, 6 runs (98 atoms): 1,055 to 2,148 s each on 4 vCPUs (AMD EPYC, Intel Xeon).", "r²SCAN relaxation of the glass in our DFT code, 6 runs (98 atoms): 150 to 453 s each on 16 vCPUs (AMD EPYC, Intel Xeon).", "levels of the glass in our DFT code, once with HSE06 and twice with dielectric-dependent PBE0, 6 runs (98 atoms): 297 to 705 s each on 16 vCPUs (AMD EPYC, Intel Xeon).", "melt and quench of the insulator on the channel with PET-MAD, 10 runs (235 atoms): 661 to 1,618 s each on 16 vCPUs (AMD EPYC, Intel Xeon).", "r²SCAN relaxation of the stack in our DFT code, 10 runs (235 atoms): 363 to 950 s each on 16 vCPUs (AMD EPYC, Intel Xeon)."]}